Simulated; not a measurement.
{"series": "Ions by the loss of NH3 from MCp(CO)(NH3), in the gas", "what_changes": "the central atom, M", "about": "These values are gathered from the members' own records, and the series may have further members that aren't given here. A pair of members is compared in the methods that have both. The methods disagree on it if two put it in opposite orders, each by more than any stated margin, and it's otherwise too close to tell if one is within that margin. Signs are counted likewise. A percentage is null where the mean size is within the margin. Agreement between methods doesn't show that they're right.", "quantities": [{"quantity": "the threshold at 0 K of dissociative ionisation, in eV", "methods_and_checks": ["A threshold is the least energy that an electron has to bring for the parts at rest, with no barrier or resonance calculated, and a negative one means that the step gives out energy. Single points in PySCF, in a triple-zeta basis with diffuse functions (quadruple zeta for CCSD(T)), on ωB97X-D3(BJ) structures, with a shared spin–orbit shift and, unless the value is vertical, zero-point energy. A member may never have been made. Each ion has the lowest form that any start reached. Other isomers weren't searched for, and may lie lower. The check that follows covers only the members that are marked as within it. On 16 measured thresholds of dissociative ionisation (of halomethanes, three hydrides and three carbonyls), ωB97M-V is off by a mean of 0.25 eV (2.1%), which passes the limit of 3% that was set beforehand, as do its trends."], "members": [{"member": "e⁻ + MnCp(CO)(NH3) → MnCp(CO)⁺ + NH3 + 2 e⁻", "note": "The methods disagree on the spin of MnCp(CO)(NH3): the singlet is lower in B2GP-PLYP-D3(BJ), by up to 0.38 eV. The relaxed MnCp(CO)(NH3) is taken as the triplet in every method. The quintet of MnCp(CO)(NH3) lies too close to its triplet to be sure of its spin. Its own record has more doubts.", "ωB97M-V": 6.63, "PBE0-D3(BJ)": 6.64, "r²SCAN-D4": 7.24, "B2GP-PLYP-D3(BJ)": 6.3}, {"member": "e⁻ + CoCp(CO)(NH3) → CoCp(CO)⁺ + NH3 + 2 e⁻", "note": "The methods disagree on the spin of CoCp(CO)(NH3): the singlet is lower in r²SCAN-D4 and B2GP-PLYP-D3(BJ), by up to 1.28 eV. The relaxed CoCp(CO)(NH3) is taken as the triplet in every method. The methods disagree on the spin of CoCp(CO)⁺: the doublet is lower in r²SCAN-D4, by up to 0.11 eV. The relaxed CoCp(CO)⁺ is taken as the quartet in every method. Its own record has more doubts.", "ωB97M-V": 7.73, "PBE0-D3(BJ)": 7.79, "r²SCAN-D4": 8.11, "B2GP-PLYP-D3(BJ)": 7.59}, {"member": "e⁻ + IrCp(CO)(NH3) → IrCp(CO)⁺ + NH3 + 2 e⁻", "ωB97M-V": 8.4, "PBE0-D3(BJ)": 8.47, "r²SCAN-D4": 8.51, "B2GP-PLYP-D3(BJ)": 8.62}], "agreement": {"margin": 0.05, "all methods": {"on_each_member's_sign": {"agree": 3, "disagree": 0}, "on_each_pair's_order": {"agree": 3, "disagree": 0}}, "PBE0-D3(BJ) against ωB97M-V": {"on_each_member's_sign": {"agree": 3, "disagree": 0}, "on_each_pair's_order": {"agree": 3, "disagree": 0}, "mean_difference": 0.0467, "mean_absolute_difference_as_percent_of_the_mean_size": 0.6, "mean_absolute_difference_in_changes_between_members_as_percent_of_their_mean_size": 3.4}, "r²SCAN-D4 against ωB97M-V": {"on_each_member's_sign": {"agree": 3, "disagree": 0}, "on_each_pair's_order": {"agree": 3, "disagree": 0}, "mean_difference": 0.367, "mean_absolute_difference_as_percent_of_the_mean_size": 4.8, "mean_absolute_difference_in_changes_between_members_as_percent_of_their_mean_size": 28.2}, "B2GP-PLYP-D3(BJ) against ωB97M-V": {"on_each_member's_sign": {"agree": 3, "disagree": 0}, "on_each_pair's_order": {"agree": 3, "disagree": 0}, "mean_difference": -0.0833, "mean_absolute_difference_as_percent_of_the_mean_size": 3.0, "mean_absolute_difference_in_changes_between_members_as_percent_of_their_mean_size": 31.1}}}, {"quantity": "the threshold at 0 K of dissociative attachment, with the electron on what remains, in eV", "methods_and_checks": ["A threshold is the least energy that an electron has to bring for the parts at rest, with no barrier or resonance calculated, and a negative one means that the step gives out energy. Single points in PySCF, in a triple-zeta basis with diffuse functions (quadruple zeta for CCSD(T)), on ωB97X-D3(BJ) structures, with a shared spin–orbit shift and, unless the value is vertical, zero-point energy. A member may never have been made. Each ion has the lowest form that any start reached. Other isomers weren't searched for, and may lie lower. Thresholds of attachment aren't checked against measurements."], "members": [{"member": "e⁻ + MnCp(CO)(NH3) → MnCp(CO)⁻ + NH3", "note": "The methods disagree on the spin of MnCp(CO)(NH3): the singlet is lower in B2GP-PLYP-D3(BJ), by up to 0.38 eV. The relaxed MnCp(CO)(NH3) is taken as the triplet in every method. The quintet of MnCp(CO)(NH3) lies too close to its triplet to be sure of its spin. Its own record has more doubts.", "ωB97M-V": 0.03, "PBE0-D3(BJ)": -0.16, "r²SCAN-D4": -0.06, "B2GP-PLYP-D3(BJ)": 0.0}, {"member": "e⁻ + CoCp(CO)(NH3) → CoCp(CO)⁻ + NH3", "note": "The methods disagree on the spin of CoCp(CO)(NH3): the singlet is lower in r²SCAN-D4 and B2GP-PLYP-D3(BJ), by up to 1.28 eV. The relaxed CoCp(CO)(NH3) is taken as the triplet in every method. In the reference determinant of B2GP-PLYP-D3(BJ), CoCp(CO)(NH3) is a mixture of spins (⟨S²⟩ is 2.51, against 2.00 for a pure triplet), which makes B2GP-PLYP-D3(BJ) less sure. Its own record has more doubts.", "ωB97M-V": -0.29, "PBE0-D3(BJ)": -0.29, "r²SCAN-D4": -0.53, "B2GP-PLYP-D3(BJ)": -0.51}, {"member": "e⁻ + IrCp(CO)(NH3) → IrCp(CO)⁻ + NH3", "ωB97M-V": -0.01, "PBE0-D3(BJ)": -0.03, "r²SCAN-D4": -0.18, "B2GP-PLYP-D3(BJ)": -0.09}], "agreement": {"margin": 0.05, "all methods": {"on_each_member's_sign": {"agree": 1, "disagree": 0, "too_close_to_tell": 2}, "on_each_pair's_order": {"agree": 2, "disagree": 1}}, "PBE0-D3(BJ) against ωB97M-V": {"on_each_member's_sign": {"agree": 1, "disagree": 0, "too_close_to_tell": 2}, "on_each_pair's_order": {"agree": 2, "disagree": 0, "too_close_to_tell": 1}, "mean_difference": -0.07, "mean_absolute_difference_as_percent_of_the_mean_size": 63.6, "mean_absolute_difference_in_changes_between_members_as_percent_of_their_mean_size": 59.4}, "r²SCAN-D4 against ωB97M-V": {"on_each_member's_sign": {"agree": 1, "disagree": 0, "too_close_to_tell": 2}, "on_each_pair's_order": {"agree": 2, "disagree": 0, "too_close_to_tell": 1}, "mean_difference": -0.167, "mean_absolute_difference_as_percent_of_the_mean_size": 151.5, "mean_absolute_difference_in_changes_between_members_as_percent_of_their_mean_size": 46.9}, "B2GP-PLYP-D3(BJ) against ωB97M-V": {"on_each_member's_sign": {"agree": 1, "disagree": 0, "too_close_to_tell": 2}, "on_each_pair's_order": {"agree": 2, "disagree": 0, "too_close_to_tell": 1}, "mean_difference": -0.11, "mean_absolute_difference_as_percent_of_the_mean_size": 100.0, "mean_absolute_difference_in_changes_between_members_as_percent_of_their_mean_size": 59.4}}}]}